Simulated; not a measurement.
{"formula": "Cu2GeO3", "space_group": "Cc", "property": "lattice thermal conductivity", "of": {"temperature_K": 300}, "method": {"name": "the phonons' Boltzmann equation with three-phonon, four-phonon and isotope scattering, and wave-like tunnelling between branches, on forces from r²SCAN", "program": "The DFT code, phono3py 4.13 and FourPhonon 1.3, with our own scripts for the force constants", "known_error": "In our tests near 300 K, some in PBEsol, crystals that were too anharmonic for this method or had imaginary modes came out at 0.3 to 4 times the measured value."}, "notes": ["The crystal is taken as perfectly ordered, and any mixing of its elements on one kind of site, as in a solid solution, would usually lower the conductivity, and greatly if their masses differ widely.", "An element's sites are numbered in the order in which the structure lists them.", "Wavevectors q are in the reciprocal axes of the conventional cell. After ≡ comes the shortest equivalent one.", "The remaining notes are on the crystal's structure and ground state.", "r²SCAN binds monovalent Cu in oxides too weakly against divalent Cu and the metal, by about 0.1 eV for each Cu atom in our test against measurement. So it makes Cu₂O unstable against CuO and Cu, though the real one is stable.", "r²SCAN puts Cu's and Ag's filled d levels too high, so such a compound's gap is typically 0.8 to 1.5 eV too narrow, and can close."], "caution": "Some of these results are doubtful; see the notes after them.", "structure": {"cell": {"a": 5.486, "b": 10.647, "c": 5.364, "beta": 107.81}, "sites": [["Cu", "4a", 0, 0.1282, 0], ["Cu", "4a", 0.1721, 0.197, 0.6086], ["Ge", "4a", 0.556, 0.0827, 0.4561], ["O", "4a", 0.1832, 0.4618, 0.2957], ["O", "4a", 0.2072, 0.2769, 0.9268], ["O", "4a", 0.2228, 0.0807, 0.3657]], "relaxed_in": "r²SCAN", "starting_structure": "a calculated one from the Open Quantum Materials Database"}, "values": {"conductivity_W_per_m_K": null}, "ground_state": {"method": "r²SCAN", "program": "dft", "energy_above_hull_meV_per_atom": 182, "magnetic_order": "none"}, "notes_on_the_results": {"notes": ["The conductivity isn't settled, since at 300 K the calculated widths of its phonons are on average 8.2% of their frequencies, and we trust this perturbation theory only up to 8%. The fitted force constants give no imaginary phonon.", "The solution itself came to 0.87 W/(m K), as a mean over directions. That and the figures below may be far off, and count as no values. In our tests, crystals that were too anharmonic mostly came out at 0.4 to 0.9 times their measured conductivities, but CuI at 4 times. The force constants were fitted to the forces in 142 randomly displaced supercells, with Born charges found by perturbation theory with r²SCAN.", "By direction, the solution came to 0.70 W/(m K) along a, 0.84 along b and 1.13 along c, and its principal values are 0.65, 0.84 and 1.13. The lowest lies 3° from the normal to b and c.", "The heat capacity is 2.65 MJ/(m³ K). In displacements as large as classical thermal motion's, the cubic forces are 21% of the harmonic ones. The strongest bonds set that figure, which says little of a loosely held atom. Over all the modes, most of which carry little heat, the phonons' widths are on average 8.2% of their frequencies. Four-phonon collisions make 23% of the scattering of those that carry the heat.", "Half of the heat is carried by phonons below 38 cm⁻¹, and nine tenths below 228, in a spectrum that reaches 787 and whose widest gap runs from 554 to 696. Half is carried by free paths of over 6.0 nm, in modes that hold 0.57% of the heat capacity. Half is carried by phonons that are faster than 1.9 km/s, and half by those that live longer than 2.8 ps. These medians follow whichever modes still carry the heat, so more scattering can raise them.", "By frequency, in steps of 50 cm⁻¹ from zero, the shares of the heat are 64, 11, 7, 6, 4, 2 and 1%, with 5% above 350. By branch, counted from the lowest at each wavevector, the first 6 carry 22, 29, 17, 1, 2 and 1%, and the other 30 together 28%.", "These are the 8 modes with the largest shares of the heat on this mesh of 810 wavevectors, each with its number of equivalent wavevectors, its frequency, speed and lifetime, and their joint share: branch 3 at q = (0, 1/5, 0), ×2, 26 cm⁻¹, 4.0 km/s, 14 ps, 4.8%; branch 2 at q = (1/9, 0, 0), ×2, 14 cm⁻¹, 2.1 km/s, 28 ps, 3.1%; branch 2 at q = (0, 1/5, 0), ×2, 18 cm⁻¹, 2.8 km/s, 18 ps, 3.1%; branch 2 at q = (0, 0, 1/9), ×2, 18 cm⁻¹, 2.5 km/s, 16 ps, 2.5%; branch 2 at q = (1/9, 1/5, 0), ×4, 23 cm⁻¹, 2.3 km/s, 10 ps, 2.2%; branch 3 at q = (0, 1/5, 1/9), ×4, 47 cm⁻¹, 4.1 km/s, 2.9 ps, 2.0%; branch 3 at q = (0, 0, 1/9), ×2, 39 cm⁻¹, 4.7 km/s, 3.4 ps, 1.9%; branch 1 at q = (0, 0, 1/9), ×2, 17 cm⁻¹, 2.6 km/s, 11 ps, 1.8%. The modes nearest Γ also stand for the longer waves that the mesh misses, so their shares, and those of the lowest frequencies, depend on the mesh. The four-phonon rates are sampled at random, so the lifetime and share of a mode that is scattered mostly that way can be far off.", "It would be 21% higher without four-phonon scattering, the same with one isotope of each element, and the same by relaxation times. Tunnelling between modes gives 41% of it, or 0.35 W/(m K), which is left out of the shares of the heat above. Our own correction for the longest sound waves, which phono3py's mesh samples poorly, gives 9% of the conductivity. In grains of 100 nm, whose walls scatter every phonon, it is 0.81 W/(m K), or 93% as much. That includes 0.35 W/(m K) of tunnelling, which was calculated again with the walls' scattering added to the modes' widths. Of the heat in those grains, tunnelling aside, half is carried below 42 cm⁻¹ and nine tenths below 241, and the lowest three branches carry 63%. With tunnelling, the conductivity within such a grain is 0.65 W/(m K) along a, 0.76 along b and 1.06 along c. Tunnelling isn't calculated again for the mean values without four-phonon scattering and with one isotope of each element, but is held at 0.35 W/(m K).", "By the fitted force constants, the lowest optical mode at Γ is 62 cm⁻¹, with 97% of its kinetic energy on Cu (72% on Cu1 and 25% on Cu2); and the lowest mode of the waves that double the cell, at q = (1, 0, 1/2) ≡ (0, 1, 1/2), is 41 cm⁻¹, with 65% of its kinetic energy on Cu (48% on Cu1 and 16% on Cu2), 19% on Ge and 16% on O. A mode can be low because its atoms are heavy, so these shares needn't show which atom is held most loosely.", "At 300 K its phonons are strongly damped. Heat then also shifts their frequencies, which is left out, and can change the value by a third or more.", "A separate calculation of its harmonic spectrum, by frozen waves, found no imaginary mode at its own wavevectors.", "The remaining notes are on the crystal's structure and ground state.", "The crystal's relaxation moved far from the starting structure.", "Another structure of this formula, one built by analogy in space group P2_12_12_1, lies 12 meV per atom below the crystal."]}, "run_times": {"this_property": ["Drawing of randomly displaced supercells: 2 s on 4 vCPUs (Intel Xeon).", "r²SCAN single point, 76 runs: from 32 s (36 atoms, 32 k-points) to 5.8 min (60 atoms, 36 k-points) on 4 vCPUs, summing to 1.8 h.", "r²SCAN single point, 5 runs: from 3 s (48 atoms, 36 k-points) to 4 s (60 atoms, 60 k-points) on one H100 GPU, summing to 18 s.", "r²SCAN single point, 65 runs: from 14 s (36 atoms, 32 k-points) to 89 s (36 atoms, 96 k-points) on 16 vCPUs, summing to 35 min.", "r²SCAN DFPT permittivity and Born charges with their ground state (12 atoms, 270 k-points, further k-points of its own for the field's response): 2.0 min on 16 vCPUs (AMD EPYC).", "phono3py and FourPhonon, phonon Boltzmann transport with three-phonon scattering and randomly sampled four-phonon processes, after a fit of force constants to given forces (12 atoms, 810 three-phonon q-points): 11 min on 16 vCPUs (AMD EPYC).", "Together these used 20 vCPU-hours and 18 s of an H100."]}}